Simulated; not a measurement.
{"formula": "GaSnCl3", "space_group": "R-3", "property": "spin–orbit splittings at the band edges", "method": {"name": "r²SCAN with spin–orbit coupling", "program": "dft", "known_error": "In our tests on 11 semiconductors with no atom heavier than tellurium, r²SCAN's split-off energies were typically 5% under the measured ones (in Carrier and Wei, arXiv:cond-mat/0403409), while its gaps are usually too narrow, and its spin splittings have had only one test against measurement (Sakano et al., arXiv:1205.3005)."}, "notes": ["The bands, and so the gap, were made self-consistent with spin–orbit coupling, with no atom moved.", "The crystal has an inversion, which with time reversal keeps every level twofold, so no band's spins are split.", "Coordinates of k are in the reciprocal axes of the conventional cell.", "The remaining notes are on the crystal's structure and ground state.", "The gap of a halide in r²SCAN+rVV10 is typically 25 to 35% too narrow, by our tests."], "caution": "The crystal's structure or ground state is in some doubt; see the notes after the results.", "values": {"r²SCAN_gap_without_the_coupling_eV": 3.29, "r²SCAN_gap_with_the_coupling_eV": 3.27, "valence_top_at": "Γ", "conduction_bottom_at": "near k = (0.61, −0.58, 0.53)", "valence_spin_splitting_meV": 0, "valence_spin_splitting_coefficient_α_eV_Å": 0, "conduction_spin_splitting_meV": 0, "conduction_spin_splitting_coefficient_α_eV_Å": 0}, "structure": {"cell": {"a": 8.015, "c": 15.082}, "sites": [["Ga", "6c", 0, 0, 0.1135], ["Sn", "6c", 0, 0, 0.3606], ["Cl", "18f", 0.0008, 0.2509, 0.7498]], "relaxed_in": "r²SCAN+rVV10", "starting_structure": "a guess, made by putting other elements into another crystal's structure, and relaxing or resizing it with learned potentials"}, "ground_state": {"method": "r²SCAN+rVV10", "program": "dft", "energy_above_hull_meV_per_atom": 109, "magnetic_order": "none"}, "notes_on_the_results": {"notes": ["Without the coupling, neither edge is a threefold level that lies clear of the other bands, so no split-off energy is given.", "The remaining notes are on the crystal's structure and ground state.", "The crystal's relaxation moved far from the starting structure."]}, "run_times": {"this_property": ["r²SCAN single point, 2 runs (10 atoms): 4 s (50 k-points) and 5 s (162 k-points) on 4 vCPUs (AMD EPYC).", "r²SCAN single point with band energies, 3 runs (10 atoms, 50 k-points): from 13 s (bands at 15 k-points) to 23 s (bands at 53 k-points) on 4 vCPUs (Intel Xeon), summing to 56 s.", "r²SCAN+SOC single point with band energies (10 atoms, 50 k-points, with a search for the band edges over many further k-points): 12 s on 16 vCPUs (Intel Xeon).", "Together these used 7.5 vCPU-minutes."]}}